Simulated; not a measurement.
{"formula": "C9H4Cl3IO", "space_group": "P-1", "property": "refractive index and optical absorption", "method": {"name": "r²SCAN+rVV10 by independent particles, moved to HSE06's gap, without excitons, local fields, phonons or spin–orbit coupling", "program": "dft", "known_error": "In our tests on three crystals of molecules or rare-gas atoms the refractive index was 6 to 9% too high, partly because their relaxed cells are denser than the measured ones."}, "notes": ["Local fields, which are strong in a molecule or a molecular ion, would lower the index most along its bonds, and can halve the birefringence, though they hardly changed a carbonate's. If p, d or f levels of I form a band edge, spin–orbit coupling mixes them, which can brighten a weak or forbidden transition, though not one that parity forbids, and can shrink the spread between polarisations.", "The onsets rest on HSE06's gap, which is too narrow in such crystals, and leave out excitons, which lower a real edge and so take back much of that error, or reverse it. In our two tests, that gap lay 0.3 and 0.4 eV above the measured edge of absorption.", "Coordinates of k are in the reciprocal axes of the conventional cell.", "The remaining notes are on the crystal's structure and ground state.", "In a crystal of molecules, the gap in r²SCAN+rVV10 was typically 35 to 45% narrower than by G₀W₀ in our tests."], "structure": {"cell": {"a": 4.153, "b": 10.293, "c": 13.052, "alpha": 107.63, "beta": 94.73, "gamma": 88.5}, "sites": [["C", "2i", 0.0041, 0.4173, 0.2301], ["C", "2i", 0.0432, 0.8131, 0.7627], ["C", "2i", 0.1005, 0.674, 0.72], ["C", "2i", 0.1099, 0.1392, 0.1422], ["C", "2i", 0.163, 0.3707, 0.136], ["C", "2i", 0.1999, 0.5952, 0.1198], ["C", "2i", 0.2082, 0.2299, 0.0917], ["C", "2i", 0.3787, 0.6674, 0.2203], ["C", "2i", 0.4742, 0.2739, 0.695], ["H", "2i", 0.0606, 0.3919, 0.8731], ["H", "2i", 0.0373, 0.4752, 0.7331], ["H", "2i", 0.1486, 0.031, 0.1071], ["H", "2i", 0.2633, 0.6331, 0.0546], ["O", "2i", 0.2774, 0.4519, 0.0829], ["I", "2i", 0.2424, 0.1877, 0.5526], ["Cl", "2i", 0.1603, 0.929, 0.7009], ["Cl", "2i", 0.2954, 0.6107, 0.6037], ["Cl", "2i", 0.3752, 0.1683, 0.969]], "relaxed_in": "r²SCAN+rVV10", "starting_structure": "a measured one from the Crystallography Open Database"}, "values": {"refractive_index_at_long_wavelengths": 1.85, "electronic_permittivity": 3.41, "refractive_index_at_589_nm": 1.9, "refractive_index_at_589_nm_by_polarisation": {"at 26° from a": 1.72, "at 22° from b": 1.91, "at 24° from c": 2.06}, "birefringence_at_long_wavelengths": 0.305, "birefringence_at_589_nm": 0.34, "abbe_number": 23, "onset_of_direct_absorption_at_1_per_μm_eV": 4.41, "onset_above_band_gap_eV": 0.05, "onset_of_direct_absorption_at_10_per_μm_eV": 4.7, "direct_absorption_at_589_nm_per_μm": 0, "efficiency_of_an_ideal_solar_cell_0.5_μm_thick_by_direct_absorption_percent": 0.0}, "ground_state": {"method": "r²SCAN+rVV10", "program": "dft", "energy_above_hull_meV_per_atom": 406, "magnetic_order": "none"}, "notes_on_the_results": {"notes": ["Every transition is moved up by 0.81 eV, which makes the least direct gap 4.41 eV, as in HSE06. The band gap in HSE06 is 4.36 eV, and without phonons nothing is absorbed between the two.", "The transition across r²SCAN+rVV10's least direct gap, at a point near k = (0.5, 0.04, −0.15), is weak: its Kane energy 2|p|²/m is 0.63 eV, as a mean over polarisations. The first transition at that point whose mean Kane energy is 1 eV or more lies 0.89 eV higher.", "Some polarisation reaches 1 per μm at 4.41 eV, and at 4.83 eV all of them do, a spread of 0.42 eV. The first polarisation lies at 39° from c and the last at 37° from a, 83° apart.", "Up to 11 eV, the mean ε₂, smoothed by 0.1 eV, has peaks of 3.6 at 5.3 eV and 4.2 at 5.8 eV.", "The remaining notes are on the crystal's structure and ground state.", "Its volume ends 7% smaller than in the measured structure from which it began. The calculation leaves out thermal and zero-point expansion."]}, "run_times": {"this_property": ["HSE06 single point with band energies (36 atoms, 12 k-points, bands at 6 k-points): 54 s on 16 vCPUs (Intel Xeon).", "r²SCAN+rVV10 single point with independent-particle optics (36 atoms, 36 k-points, 195 bands, k·p interpolation between the k-points): 32 s on 16 vCPUs (Intel Xeon).", "r²SCAN+rVV10 single point with independent-particle optics (36 atoms, 36 k-points, 1 k-point for the optics, 64 empty bands): 34 s on 16 vCPUs (Intel Xeon).", "Together these used 32 vCPU-minutes."]}}